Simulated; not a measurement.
{"series": "Ag through sheets with a six-atom hole (one ring)", "what_changes": "the sheet", "about": "These values are gathered from the members' own records, and the series may have further members that aren't given here. A pair of members is compared in the methods that have both. The methods disagree on it if two put it in opposite orders, each by more than any stated margin, and it's otherwise too close to tell if one is within that margin. Signs are counted likewise. A percentage is null where the mean size is within the margin. Agreement between methods doesn't show that they're right.", "quantities": [{"quantity": "the barrier for one neutral atom to pass through, from where it lands on the upper face (0 where it falls into the opening; a low one can hide a deep trap, as it leaves out the energy to get away), in eV", "methods_and_checks": ["Plane-wave PAW DFT in our DFT code, on a neutral, free-standing sheet. r²SCAN+rVV10 (in TaS₂ and NbS₂, rev-vdW-DF2) relaxed the minima and paths, which the learned potential PET-MAD-S 1.6 proposed, and the other functionals are single points at its structures. The barriers are unchecked, as we found no measured one for a metal's passage through a known opening. Against related measurements, mostly on supported sheets or bulk crystals, r²SCAN+rVV10 missed two of our marks. Taking a top under the free atom's energy plus 0.3 eV as passable, it gave 4 of 5 reported outcomes (3 of them inferred with DFT's help), but not the only one that was blocked, Au at bilayer silica. For K on graphene it gave a binding 46% (0.46 eV) stronger, and a height just over 7% lower, than those on graphite, against marks of 25% and 7%. It met our marks on 6 bond lengths in graphene's holes (1.2% off on average; 4 are EXAFS fits of N-doped carbon powders) and on adatoms' sites and magnetism (5 of 6 right, but not Co's site). The search can miss a lower path or minimum. A second one, with other random starts and twice the effort, moved 5 of 58 random cases' barriers by over 0.1 eV: one down by 0.4 eV (53%), and four up by 8 to 14%. Another learned potential led DFT to a barrier over 0.1 eV lower in 2 of 27 (by 4 to 5%), and to such a deeper minimum in 1 of 28 (by 7% of its binding). Cells about twice as large moved 10 barriers by 0.05 eV on average (1.5% of their mean, but 45% of the smallest), and their binding energies by up to 7%, though the cases that depend most on the k-mesh weren't among them. In 4 cases VASP, on the same structures, differed by up to 0.02 eV in the barrier (at most 8%) and up to 0.13 eV in the binding energy (29% of that one)."], "members": [{"member": "graphene", "note": "From above the atom relaxes as far as it does from below, so no barrier was found on the way in. What holds it back is the depth of its minimum. In r²SCAN+rVV10 the opening holds the atom 4.2 eV more tightly than the perfect sheet does, so getting away costs more than passing.", "r²SCAN+rVV10": 0.0}, {"member": "monolayer h-BN", "note": "From above the atom relaxes as far as it does from below, so no barrier was found on the way in. What holds it back is the depth of its minimum. In r²SCAN+rVV10 the opening holds the atom 3.0 eV more tightly than the perfect sheet does, so getting away costs more than passing.", "r²SCAN+rVV10": 0.0}]}, {"quantity": "the atom's binding energy in the deepest minimum that was found at the opening with the sheet's atoms in their places, from the free atom (positive where it binds), in eV", "methods_and_checks": ["Plane-wave PAW DFT in our DFT code, on a neutral, free-standing sheet. r²SCAN+rVV10 (in TaS₂ and NbS₂, rev-vdW-DF2) relaxed the minima and paths, which the learned potential PET-MAD-S 1.6 proposed, and the other functionals are single points at its structures. The barriers are unchecked, as we found no measured one for a metal's passage through a known opening. Against related measurements, mostly on supported sheets or bulk crystals, r²SCAN+rVV10 missed two of our marks. Taking a top under the free atom's energy plus 0.3 eV as passable, it gave 4 of 5 reported outcomes (3 of them inferred with DFT's help), but not the only one that was blocked, Au at bilayer silica. For K on graphene it gave a binding 46% (0.46 eV) stronger, and a height just over 7% lower, than those on graphite, against marks of 25% and 7%. It met our marks on 6 bond lengths in graphene's holes (1.2% off on average; 4 are EXAFS fits of N-doped carbon powders) and on adatoms' sites and magnetism (5 of 6 right, but not Co's site). The search can miss a lower path or minimum. A second one, with other random starts and twice the effort, moved 5 of 58 random cases' barriers by over 0.1 eV: one down by 0.4 eV (53%), and four up by 8 to 14%. Another learned potential led DFT to a barrier over 0.1 eV lower in 2 of 27 (by 4 to 5%), and to such a deeper minimum in 1 of 28 (by 7% of its binding). Cells about twice as large moved 10 barriers by 0.05 eV on average (1.5% of their mean, but 45% of the smallest), and their binding energies by up to 7%, though the cases that depend most on the k-mesh weren't among them. In 4 cases VASP, on the same structures, differed by up to 0.02 eV in the barrier (at most 8%) and up to 0.13 eV in the binding energy (29% of that one)."], "members": [{"member": "graphene", "r²SCAN+rVV10": 4.47, "HSE06+rVV10": 4.26, "rev-vdW-DF2": 4.9, "RPBE": 4.16}, {"member": "monolayer h-BN", "r²SCAN+rVV10": 3.31, "HSE06+rVV10": 3.06, "rev-vdW-DF2": 3.07, "RPBE": 2.5}], "agreement": {"margin": 0.1, "all methods": {"on_each_member's_sign": {"agree": 2, "disagree": 0}, "on_each_pair's_order": {"agree": 1, "disagree": 0}}, "HSE06+rVV10 against r²SCAN+rVV10": {"on_each_member's_sign": {"agree": 2, "disagree": 0}, "on_each_pair's_order": {"agree": 1, "disagree": 0}, "mean_difference": -0.23, "mean_absolute_difference_as_percent_of_the_mean_size": 5.9, "mean_absolute_difference_in_changes_between_members_as_percent_of_their_mean_size": 3.4}, "rev-vdW-DF2 against r²SCAN+rVV10": {"on_each_member's_sign": {"agree": 2, "disagree": 0}, "on_each_pair's_order": {"agree": 1, "disagree": 0}, "mean_difference": 0.095, "mean_absolute_difference_as_percent_of_the_mean_size": 8.6, "mean_absolute_difference_in_changes_between_members_as_percent_of_their_mean_size": 57.8}, "RPBE against r²SCAN+rVV10": {"on_each_member's_sign": {"agree": 2, "disagree": 0}, "on_each_pair's_order": {"agree": 1, "disagree": 0}, "mean_difference": -0.56, "mean_absolute_difference_as_percent_of_the_mean_size": 14.4, "mean_absolute_difference_in_changes_between_members_as_percent_of_their_mean_size": 43.1}}}]}